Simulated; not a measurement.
{"formula": "Sc6RuGe2", "space_group": "P-62m", "property": "Bader charges", "method": {"name": "r²SCAN, with Bader's analysis of the density", "program": "our DFT code", "known_error": "In our tests on over 100 crystals, our DFT code's and VASP's mean charges of an element differed by 0.01 e in the median, and by about 0.3 e at most, in perchlorates, where our DFT code's match a calculation with all the electrons."}, "notes": ["Sites are numbered by element in the order of the structure's list, and are given only where an element's atoms differ by 0.05 e or more.", "A Bader charge is not an oxidation state: in a salt it's usually smaller, and in an alloy it also counts how the atoms share the space.", "Our own script averages the atoms' charges, and gives any maximum of the density on a bond between two like atoms of a non-metal or metalloid to those atoms.", "Electrons between the atoms, as in an electride, count as an atom's unless the density has a maximum there."], "caution": "The crystal's structure or ground state is in some doubt; see the notes after the results.", "structure": {"cell": {"a": 7.274, "c": 4.014}, "sites": [["Sc", "3f", 0.4108, 0, 0], ["Sc", "3g", 0.753, 0, 0.5], ["Ru", "1a", 0, 0, 0], ["Ge", "2d", "1/3", "2/3", 0.5]], "relaxed_in": "r²SCAN", "starting_structure": "a calculated one from the Alexandria database"}, "values": {"mean_charges_e": {"Sc": 1.4, "Ru": -3.66, "Ge": -2.36}, "charges_of_unlike_sites_e": {"Sc1": 1.44, "Sc2": 1.35}, "mean_basin_volumes_Å3": {"Sc": 12.9, "Ru": 39.5, "Ge": 33.6}}, "ground_state": {"method": "r²SCAN", "program": "our DFT code", "energy_above_hull_meV_per_atom": 38, "magnetic_order": "ferromagnetic", "kind_of_order_is_decided_in_this_method": false}, "notes_on_the_results": {"notes": ["The remaining notes are on the crystal's structure and ground state.", "The magnetic order is undecided, since the lowest states are too close to rank with confidence. DFT often gives a metal weak moments that the real one lacks, so this one's may not be real."]}, "run_times": {"this_property": ["Our DFT code, r²SCAN single point with Bader charges (9 atoms, 588 k-points, spin-polarised): 93 s on 4 vCPUs (AMD EPYC)."]}}